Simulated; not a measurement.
{"formula": "BaMg3(CO3)4", "space_group": "R32", "property": "point defect", "of": {"defect": "N on O's site", "site": ["O", "9e", 0.5854, 0, 0.5]}, "method": {"name": "r²SCAN supercell at one k-point, searched from several starting structures in PBEsol, corrected for its size, and set against HSE06's band edges", "program": "VASP 6.6.1, with our DFT code for the band edges and the permittivity, and pydefect 0.10.1 for the correction", "known_error": "Twenty-four acceptors' levels were 0.26 eV from measured ones on average, and mostly too deep; formation energies were 0.5 eV off for Schottky and Frenkel pairs, nearly all in halides, and a like calculation of neutral oxygen vacancies was 0.8 eV off."}, "notes": ["The remaining notes are on the crystal's structure and ground state.", "The gap in r²SCAN is typically 20 to 30% too narrow, by our tests."], "caution": "Some of these results are doubtful; see the notes after them.", "values": {"host_band_gap_eV": 6.81, "stable_charges": [1, 0, -1], "transition_levels": [{"charges": "+1/0", "above_valence_band_eV": 0.19, "below_conduction_band_eV": 6.63}, {"charges": "0/-1", "above_valence_band_eV": 2.6, "below_conduction_band_eV": 4.22}], "formation_energy_with_fermi_level_at_valence_band_top_eV": {"+1": 2.65, "0": 2.83, "-1": 5.43}, "formation_energy_with_fermi_level_in_mid_gap_eV": 2.02, "growth_for_these_energies": {"favours_the_defect": "most", "chemical_potentials_from_elements_at_0_K_eV": {"N": -1.03, "O": -2.55}, "in_equilibrium_with": ["the phases into which the crystal would decompose, in its place", "elemental C", "N₂ gas at 1000 K and 1 bar", "solid MgCO₃ from the Materials Project", "solid MgO from the Materials Project"]}, "unpaired_electrons": {"+1": 0, "0": 1, "-1": 0}, "capture_of_a_carrier": {"charge_before": 0, "captures": "electron", "zero_phonon_line_eV": 4.22, "relaxation_energy_eV": 1.45, "mean_phonon_energy_meV": 95, "huang_rhys_factor": null, "classical_barrier_to_nonradiative_capture_eV": 1.32, "emission_peak_if_radiative_eV": 2.77, "emission_width_at_300_K_eV": 0.9}}, "structure": {"cell": {"a": 9.638, "c": 8.128}, "sites": [["Ba", "3a", 0, 0, 0], ["Mg", "9d", 0.5488, 0, 0], ["C", "3b", 0, 0, 0.5], ["C", "9e", 0.4496, 0, 0.5], ["O", "9e", 0.5854, 0, 0.5], ["O", "9e", 0.8659, 0, 0.5], ["O", "18f", 0.0121, 0.2164, 0.2007]], "relaxed_in": "r²SCAN", "starting_structure": "a calculated one from the Alexandria database"}, "ground_state": {"method": "r²SCAN", "program": "our DFT code", "energy_above_hull_meV_per_atom": 36, "magnetic_order": "none"}, "notes_on_the_results": {"notes": ["Charges from +1 to −1 were calculated, in a supercell of 80 atoms whose images lie 9.6 Å apart. There, at one mean-value k-point, away from Γ, VASP relaxed eleven defect structures with PBEsol, and then, with r²SCAN, the best at each charge that the defect held. A relaxation stops, often at its first step in the second functional, once it is predicted to gain under 4 meV more in the first or 8 meV in the second, and that gain is counted. One that runs out of steps may have up to 50 meV left. The size correction (after Kumagai and Oba) uses a static permittivity of 8 to 20 by axis. Of three sites it is on the one that is lowest at a charge of −1, by 0.52 and 0.59 eV in PBEsol. Its other charges were started only there, and on another site its levels may differ.", "Aligned by the mean electrostatic potential, HSE06's valence-band top lies 0.93 eV below r²SCAN's, and its conduction-band bottom 0.43 eV above r²SCAN's, whose gap is 5.46 eV with the supercell's settings. Unless it is said below, a deep level stays put while those edges move, so its depth changes by that edge's shift.", "At a charge of −1, it has 1 C at 1.30 Å and 2 Mg at 2.08 Å, where O had 1 C at 1.31 Å and 2 Mg at 2.15 Å. At a charge of 0, with one unpaired electron and 72% of the atoms' spin on one N, it has 1 C at 1.32 Å, where O had 1 C at 1.31 Å. At a charge of +1, it has 1 C at 1.30 Å, where O had 1 C at 1.31 Å.", "These energies put the crystal 36 meV per atom above its competing phases of other formulas, so it is taken as level with them, which narrows the chemical potentials' range or fixes them.", "At a charge of 0 the defect can capture an electron from the conduction-band bottom, which frees 4.22 eV. The atoms then move, by 3.5 amu^½ Å in mass-weighted distance, and give 1.45 eV to phonons, so the emission peaks at 2.77 eV. Of that relaxation, 0.53 eV is the correction for the cell's size, mostly for the ions' polarisation beyond it. The motion and its forces are only those within the cell. By the forces that set off that motion, the phonons' mean energy is 95 meV, and so the Huang–Rhys factor is 15. That makes the band 0.87 eV wide at half its height in the cold, and 0.90 eV at 300 K. The two states' parabolas cross 1.3 eV up, which is the classical barrier to capture without light. Any error in HSE06's gap passes into these energies. Stiff modes rule the phonons' mean energy, and far softer ones the atoms' motion, so that Huang–Rhys factor can't be trusted. The electron is taken from its band's edge, though by this method it first traps itself in this crystal, by 1.82 eV, which would lower the zero-phonon line by as much. In our tests in GaN, this method's emission peaks were 0.15 to 0.9 eV too low.", "N₂ and O₂ are taken as no richer than at 1000 K and 1 bar, and all else is at 0 K. With the Fermi level less than 1.38 eV below the conduction-band bottom its energy is below zero, so it would form until it had pushed the Fermi level back.", "The level (+1/0) lies inside r²SCAN's own valence band, and would leave the gap if it moved with that edge to HSE06's. By this method, the last hole at a charge of +1 is bound hardly more deeply, if at all, than one that traps itself in the perfect crystal, which gains 1.21 eV with its self-interaction avoided. So it may belong or pass to the host, and that charge may not be stable. Only the nearest neighbours are listed, so longer bonds may be left out. HSE06 often makes so wide a gap too narrow, by a few tenths of an eV or, in the widest, by over 2 eV, so levels may lie further from one edge or both than is given, and one just inside the true gap may be missed. The edges' error also passes into the formation energies of charged states, and of those with a shallow or localised carrier."]}, "run_times": {"this_property": ["Our DFT code, r²SCAN single point (20 atoms, 54 k-points): 11 s on 4 vCPUs (AMD EPYC).", "Our DFT code, HSE06 single point with band energies (20 atoms, 3×3×3 k-mesh, bands at 4 k-points): 45 s on 16 vCPUs (AMD EPYC).", "Our DFT code, r²SCAN single point with band energies (20 atoms, 100 k-points, bands at 4 k-points): 13 s on 4 vCPUs (AMD EPYC).", "Our DFT code, r²SCAN DFPT Γ-point phonons, permittivity and Born charges with their ground state (20 atoms, 54 k-points, further k-points of its own for the field's response): 33 s on 16 vCPUs (AMD EPYC).", "pydefect, finite-size charge corrections, 12 runs: 2 to 3 s each on 4 vCPUs, summing to 28 s.", "Its runs, timed or not, include those on the perfect crystal, and any on an element, but not those behind its hull of competing phases."]}}